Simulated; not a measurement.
{"formula": "LaRh6Si3Sb", "space_group": "P-6m2", "property": "electric field gradients and quadrupole couplings", "method": {"name": "r²SCAN", "program": "dft", "known_error": "In our tests on 74 crystals, 83 quadrupole couplings of various elements lay typically 10% from the measured ones, and within 25% four times in five, though small ones can be far off."}, "notes": ["The gradients are for atoms at rest. Vzz is the tensor's principal value of largest size. A coupling is the size of eQVzz/h, for the isotope's tabulated quadrupole moment Q (Stone, IAEA, INDC(NDS)-0833, 2021). A site's number counts its element's sites in the structure's order.", "Spin–orbit coupling is left out, which can move the gradients at and beside Sb. In our tests it moved some heavy elements' by next to nothing, and Bi's in Bi₂Se₃ by over half."], "caution": "Some of these results are doubtful; see the notes after them.", "structure": {"cell": {"a": 7.204, "c": 3.863}, "sites": [["La", "1a", 0, 0, 0], ["Rh", "3j", 0.5391, 0.4609, 0], ["Rh", "3k", 0.1913, 0.8087, 0.5], ["Si", "3k", 0.797, 0.203, 0.5], ["Sb", "1c", "1/3", "2/3", 0]], "relaxed_in": "r²SCAN", "starting_structure": "a calculated one from the Open Quantum Materials Database"}, "values": {"sites": {"La": {"Vzz_1e21_V_per_m2": -8.26, "asymmetry": 0.0, "isotope": "139La", "quadrupole_coupling_size_MHz": 41.2, "highest_NQR_line_MHz": 8.82}, "Rh1": {"Vzz_1e21_V_per_m2": -1.84, "asymmetry": 0.88}, "Rh2": {"Vzz_1e21_V_per_m2": -5.38, "asymmetry": 0.19}, "Si": {"Vzz_1e21_V_per_m2": 2.82, "asymmetry": 0.32}, "Sb": {"Vzz_1e21_V_per_m2": 2.9, "asymmetry": 0.0, "Vzz_axis": "along c", "isotope": "121Sb", "quadrupole_coupling_size_MHz": 38.1, "highest_NQR_line_MHz": 11.4}}}, "ground_state": {"method": "r²SCAN", "program": "dft", "energy_above_hull_meV_per_atom": 76, "magnetic_order": "none"}, "notes_on_the_results": {"notes": ["By Löwdin's projections, Sb's p orbital along the axis of Vzz holds 1.05 electrons, and the two across it 1.08 each on average. These counts move charge from anions to cations, so they compare only between sites with like neighbours, and to about 0.03 electron. In our tests an imbalance of under 0.2 electron followed the gradient poorly.", "At La, Rh1, Rh2 and Si, a coarser mesh of k-points may change the gradient by up to a quarter, or by 0.04 × 10²¹ V/m² where it is small.", "Where the asymmetry is near 1, Vzz's sign and axis say little."]}, "run_times": {"this_property": ["r²SCAN single point with electric field gradients (11 atoms, 1,377 k-points): 12 s on 16 vCPUs (AMD EPYC).", "r²SCAN single point with electric field gradients (11 atoms, 637 k-points): 25 s on 4 vCPUs (AMD EPYC).", "r²SCAN single point (11 atoms, 637 k-points): 26 s on 4 vCPUs (AMD EPYC).", "Together these used 6.6 vCPU-minutes."]}}